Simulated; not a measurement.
{"material": "amorphous La₅₃Ta₂₇Al₁₅Hf₅ oxide", "nominal_atomic_percent": {"Al": 5.37, "Hf": 1.79, "La": 18.96, "O": 64.22, "Ta": 9.66}, "how_its_cells_were_made": "The learned potential PET-MAD-S 1.6 cooled 6 melts of about 100 atoms (starting temperature 4200 to 4300 K) at 92 to 96 K/ps, with its pressure corrected to DFT's, to 45% of their starting temperature, and then to 300 K in a few ps. VASP, in r²SCAN+rVV10 without spin, then relaxed each glass's atoms and volume at 0 K. Springs kept the hot anions from pairing. So fast a quench leaves more disorder than a real glass has, and the composition may really crystallise or unmix.", "cell": "Number 5 of 6. One cell's values scatter about the glass's.", "atoms_in_the_cell": {"Al": 6, "Hf": 2, "La": 19, "O": 64, "Ta": 9}, "structure": {"method": "A learned potential's quench, last relaxed in r²SCAN+rVV10 by our DFT code.", "cubic_cell_side_angstrom": 11.252, "positions_angstrom": {"Al": [[0.12, 5.86, 1.42], [5.46, 0.37, 0.51], [3.42, 9.34, 1.21], [7.7, 2.7, 9.2], [1.44, 0.92, 10.88], [5.51, 7.22, 8.5]], "Hf": [[8.79, 8.31, 2.43], [3.93, 10.28, 9.3]], "La": [[10.8, 3.92, 9.37], [6.36, 10.95, 3.47], [1.45, 7.95, 3.65], [2.46, 1.74, 7.98], [10.87, 7.74, 8.63], [8.46, 9.08, 5.97], [5.87, 7.29, 3.29], [2.98, 0.83, 3.62], [6.8, 5.0, 0.38], [5.11, 4.29, 7.32], [4.03, 8.96, 6.05], [8.97, 2.32, 6.09], [9.87, 0.18, 9.46], [3.39, 4.92, 3.34], [9.68, 5.5, 4.79], [11.21, 2.87, 2.19], [3.03, 6.6, 11.06], [0.75, 10.4, 6.15], [7.11, 8.7, 10.81]], "O": [[3.79, 6.48, 7.77], [7.86, 6.9, 1.11], [4.05, 7.81, 1.83], [7.41, 3.11, 1.92], [10.68, 7.51, 1.74], [0.39, 3.04, 7.19], [5.13, 3.92, 5.03], [0.68, 1.69, 9.51], [10.86, 9.22, 4.37], [6.3, 6.23, 7.14], [8.45, 9.99, 3.8], [1.79, 6.14, 2.0], [9.17, 1.29, 2.71], [10.72, 3.17, 4.65], [10.29, 9.82, 7.69], [1.05, 5.75, 8.23], [10.47, 5.01, 2.65], [5.26, 2.09, 0.09], [7.97, 3.93, 4.52], [5.78, 4.94, 2.74], [0.81, 7.64, 10.73], [9.44, 5.97, 9.39], [4.75, 0.09, 5.42], [3.4, 6.81, 4.86], [7.74, 1.13, 10.22], [5.6, 10.48, 10.47], [2.51, 9.86, 4.53], [7.03, 0.39, 1.3], [9.27, 2.26, 8.46], [9.72, 9.09, 10.55], [2.02, 3.13, 3.65], [4.3, 10.83, 1.68], [3.11, 0.78, 10.29], [0.6, 10.67, 10.88], [1.88, 1.47, 5.7], [3.85, 4.45, 0.79], [6.03, 8.9, 4.9], [1.45, 7.89, 6.55], [8.33, 3.42, 10.83], [7.35, 7.66, 8.79], [4.69, 0.7, 8.09], [0.59, 0.57, 3.14], [9.27, 7.09, 6.86], [5.32, 6.69, 10.22], [6.9, 9.0, 2.01], [8.95, 4.56, 6.97], [8.33, 7.29, 4.02], [10.11, 1.58, 0.35], [2.46, 10.49, 7.87], [7.3, 10.83, 7.1], [3.29, 9.02, 10.73], [0.33, 4.63, 0.19], [6.88, 1.59, 5.05], [10.02, 0.31, 5.34], [2.79, 4.15, 6.49], [7.04, 4.47, 9.0], [4.92, 8.87, 8.25], [3.46, 3.49, 9.42], [2.0, 2.1, 0.85], [5.11, 1.95, 3.07], [1.68, 9.31, 1.66], [0.97, 5.38, 5.26], [6.71, 2.38, 7.62], [10.04, 9.94, 1.8]], "Ta": [[8.13, 5.9, 8.02], [10.14, 11.08, 3.48], [2.16, 6.12, 6.78], [6.0, 0.78, 6.72], [8.27, 1.81, 0.78], [3.58, 2.83, 11.15], [6.37, 3.29, 3.72], [1.14, 3.32, 5.49], [0.05, 9.06, 0.5]]}}, "density": {"method": "The volume that VASP's r²SCAN+rVV10 gave after the learned potential's quench.", "known_error": "It was 4% from the measured density (root mean square) in 45 oxide glasses and dense films.", "g_per_cm3": 6.77}, "thermal_conductivity": {"method": "Calculated by the harmonic theory of Allen and Feldman, in r²SCAN+rVV10 without spin, by our plane-wave PAW DFT code. That relaxed the cell's atoms again at its volume, to 0.003 eV/Å, and found its force constants by perturbation theory, at 500 eV and Γ. They were interpolated to 4×4×4 wavevectors, with the long-ranged forces of the Born charges. A mode's diffusivity sums its couplings to the others by the heat flux, and we gave that sum's delta function a Gaussian's standard deviation of 0.99 meV, which is four spacings of the lower half of the modes. The modes have Bose–Einstein statistics, and the structure is frozen at every temperature. Anharmonicity, the long free paths of sound waves, any electrons' heat and a film's interfaces are left out.", "known_error": "It usually reads low, and it failed its check on films. For about 55 bulk oxide glasses at room temperature, it gave a median 0.8 of the measured value, and 0.65 to 1.1 for eight in ten. About a quarter of those were measured as diffusivities, which we multiplied by our own heat capacities. For 19 oxide and nitride films the median was 0.8 too, but that range was 0.5 to 1.6, and it predicted the changes between one laboratory's films no better than assuming none. In–Zn and In–Ga–Zn oxides read 0.45 to 0.75, and no oxide of Hf or Zr could be checked. Other temperatures are nearly unchecked, and the cold values can be much lower still, as Si₃N₄'s was at 100 K.", "at_300_k_w_per_m_k": 0.756, "along_x_y_and_z_at_300_k_w_per_m_k": [0.726, 0.785, 0.756], "by_temperature_w_per_m_k": {"100 K": 0.398, "150 K": 0.535, "200 K": 0.635, "250 K": 0.706, "300 K": 0.756, "400 K": 0.817, "500 K": 0.852, "600 K": 0.872}}, "dielectric_response": {"method": "Perturbation theory in r²SCAN+rVV10 by our DFT code, on a shifted 2×2×2 mesh, with the ions' part from the harmonic modes at Γ. One soft mode can dominate that part in a cell.", "known_error": "These weren't themselves checked against measurements. In 356 oxide cells both constants were a median 2% above those of a method in VASP, whose static constant erred by about 25% against measured oxides. That one was 1.6 to 1.8 times too high for five of nine films with much La or Zr, and only 0.4 to 0.6 of the four highest measured constants, those of Nb₂O₅, SrTa₂O₆, LaLuO₃ and a bismuth borate.", "electronic_dielectric_constant": 4.14, "static_dielectric_constant": 25.8, "mean_born_charges_e": {"Al": 2.94, "Hf": 4.87, "La": 4.2, "O": -2.46, "Ta": 5.59}}, "run_times": ["r²SCAN+rVV10 relaxation, perturbation theory with a field and Allen–Feldman sums in our DFT code (100 atoms): 696 s on 16 vCPUs (AMD EPYC)."]}